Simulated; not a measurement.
{"formula": "Ba3Au2Ga4", "space_group": "C2/m", "property": "relaxed structure and formation energy", "method": {"name": "r²SCAN", "program": "dft", "known_error": "On alloys and other crystals with few anions or none in our tests, it missed measured formation enthalpies by 0.05 eV per atom and volumes by 1.5% on average. Its competing phases and elements may have used any of our builds. Put on one zero, their energies agreed within 0.13 meV per atom in nine of ten, but about one magnetic run in fifty ended in another state."}, "notes": ["A learned potential took the relaxation's first steps, and DFT finished it. No distortion of lower symmetry was looked for, except any that an order of spins or orbitals brings, so the crystal may be unstable against one.", "The values with spin–orbit coupling rest on a further run, with no atom moved. All the others leave it out.", "The hull is built from a list of measured and predicted phases of these elements, in the same method. Most of those were relaxed by a learned potential and then loosely by DFT, which in a few left the potential's cell as it was.", "In our tests the cohesive energies of 22 transition metals missed by 0.4 eV per atom on average, and a compound carries its elements' errors in proportion.", "The states at the Fermi level are averaged over about 0.1 eV.", "A label such as Ba1 counts that element's sites, in the structure's order.", "The formation energy is relative to bcc Ba, fcc Au and α-Ga.", "Our list of phases has no other structure of this formula, so none was compared."], "structure": {"cell": {"a": 12.605, "b": 4.405, "c": 9.34, "beta": 95.91}, "sites": [["Ba", "2a", 0, 0, 0], ["Ba", "4i", 0.3254, 0, 0.3313], ["Au", "4i", 0.3914, 0, 0.7266], ["Ga", "4i", 0.0501, 0, 0.3917], ["Ga", "4i", 0.2773, 0, 0.9493]], "relaxed_in": "r²SCAN", "before_relaxation": {"source": "a calculated one from the Alexandria database", "space_group": "C2/m", "cell": {"a": 12.679, "b": 4.482, "c": 9.4, "beta": 96.5}, "sites": [["Ba", "2a", 0, 0, 0], ["Ba", "4i", 0.326, 0, 0.3316], ["Au", "4i", 0.3919, 0, 0.7263], ["Ga", "4i", 0.0506, 0, 0.3915], ["Ga", "4i", 0.2775, 0, 0.9489]]}}, "values": {"formation_energy_eV_per_atom": -0.632, "energy_above_hull_meV_per_atom": 52, "cohesive_energy_eV_per_atom": 3.33, "band_gap_eV": 0.0, "states_at_fermi_level_per_eV_per_atom": 0.54, "unenhanced_sommerfeld_coefficient_mJ_per_K2_per_mol_of_atoms": 1.26, "density_g_per_cm3": 6.98, "volume_Å3_per_atom": 28.66, "magnetic_order": "none", "formation_energy_with_spin_orbit_eV_per_atom": -0.64, "band_gap_with_spin_orbit_eV": 0.0, "states_at_fermi_level_with_spin_orbit_per_eV_per_atom": 0.52, "dimensions_of_bonding": 3, "is_polar": false, "nearest_neighbours_Å": {"Ga–Ga": 2.49, "Au–Ga": 2.6, "Ba–Au": 3.51}, "neighbours": {"Ba1": "4 Au at 3.54 Å and 8 Ga (4 at 3.56, 2 at 3.58 and 2 at 3.65 Å)", "Ba2": "4 Au (2 at 3.51, 1 at 3.67 and 1 at 3.70 Å) and 8 Ga at 3.56 to 3.63 Å", "Au": "3 Ga (2 at 2.60 and 1 at 2.65 Å) and 6 Ba at 3.51 to 3.70 Å", "Ga1": "1 Ga at 2.49 Å, 2 Au at 2.60 Å and 6 Ba at 3.57 to 3.65 Å", "Ga2": "2 Ga at 2.52 Å, 1 Au at 2.65 Å and 6 Ba (5 at 3.56 and 1 at 3.58 Å)"}, "lowest_mixture_of_other_formulas": [{"formula": "BaAuGa", "space_group": "P2_13", "share_of_atoms": 0.667, "formation_energy_eV_per_atom": -0.738, "structure_is_from": "OQMD"}, {"formula": "BaGa2", "space_group": "P6/mmm", "share_of_atoms": 0.333, "formation_energy_eV_per_atom": -0.577, "structure_is_from": "the Materials Project"}], "energy_above_that_mixture_meV_per_atom": 52}, "notes_on_the_results": {"notes": ["No moments survive from a start with parallel spins."]}, "run_times": {"relaxation_and_ground_state": ["The learned potential PET-MAD, first guess at the structure, which DFT may not use (9 atoms): 9 s on 4 vCPUs (Intel Xeon).", "r²SCAN single point, 2 runs (9 atoms): 14 s (128 k-points, light settings) and 24 s (50 k-points, spin-polarised) on 4 vCPUs (Intel Xeon).", "r²SCAN single point, 2 runs (9 atoms): 7 s (384 k-points) and 10 s (128 k-points, spin-polarised, light settings) on 16 vCPUs.", "r²SCAN relaxation (9 atoms, 162 k-points, 6 steps): 24 s on 16 vCPUs (Intel Xeon).", "r²SCAN single point with band energies (9 atoms, 200 k-points, bands at 236 k-points): 20 s on 16 vCPUs (Intel Xeon).", "r²SCAN single point with density of states (9 atoms, 96 k-points, 768-point k-mesh for the density of states): 28 s on 16 vCPUs (Intel Xeon).", "r²SCAN+SOC single point with density of states (9 atoms, 96 k-points, 768-point k-mesh for the density of states): 74 s on 16 vCPUs (Intel Xeon).", "Together these used 47 vCPU-minutes."]}}